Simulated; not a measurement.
{"formula": "CsRbMgI4", "space_group": "P2_1/m", "property": "relaxed structure and formation energy", "method": {"name": "r²SCAN+rVV10", "program": "our DFT code"}, "notes": ["A learned potential took the relaxation's first steps, and DFT finished it. No distortion of lower symmetry was looked for, except any that an order of spins or orbitals brings, so the crystal may be unstable against one.", "The values with spin–orbit coupling rest on a further run, with no atom moved. All the others leave it out. In our tests on six compounds, our DFT code and VASP differed by 0.01 eV per atom on average in the coupling's effect on the formation energy.", "The hull is built from a list of measured and predicted phases of these elements, in the same method. Most of those were relaxed by a learned potential and then loosely by DFT, which in a few left the potential's cell as it was.", "A label such as I1 counts that element's sites, in the structure's order.", "The formation energy is relative to bcc Cs, bcc Rb, hcp Mg and solid I₂.", "Our list of phases has no other structure of this formula, so none was compared.", "The gap of a halide in r²SCAN+rVV10 is typically 25 to 35% too narrow, by our tests.", "With spin–orbit coupling a gap in r²SCAN+rVV10 is usually too narrow, so it needn't be nearer the real one than the gap without."], "structure": {"cell": {"a": 7.637, "b": 8.218, "c": 10.835, "beta": 110.68}, "sites": [["Cs", "2e", 0.2045, 0.25, 0.4149], ["Rb", "2e", 0.3046, 0.25, 0.9635], ["Mg", "2e", 0.6961, 0.25, 0.7902], ["I", "2e", 0.8795, 0.25, 0.0561], ["I", "2e", 0.9161, 0.25, 0.6428], ["I", "4f", 0.5377, 0.0097, 0.2691]], "relaxed_in": "r²SCAN+rVV10", "before_relaxation": {"source": "a calculated one from the Alexandria database", "space_group": "P2_1/m", "cell": {"a": 8.469, "b": 8.375, "c": 10.655, "beta": 108.3}, "sites": [["Cs", "2e", 0.227, 0.25, 0.4311], ["Rb", "2e", 0.275, 0.25, 0.9465], ["Mg", "2e", 0.7232, 0.25, 0.8084], ["I", "2e", 0.9049, 0.25, 0.0695], ["I", "2e", 0.9101, 0.25, 0.639], ["I", "4f", 0.4971, 0.0023, 0.2498]]}}, "values": {"formation_energy_eV_per_atom": -1.533, "energy_above_hull_meV_per_atom": 11, "cohesive_energy_eV_per_atom": 2.85, "band_gap_eV": 4.22, "gap_is_direct": true, "least_direct_gap_eV": 4.22, "density_g_per_cm3": 3.92, "volume_Å3_per_atom": 45.45, "magnetic_order": "none", "formation_energy_with_spin_orbit_eV_per_atom": -1.517, "band_gap_with_spin_orbit_eV": 4.02, "least_direct_gap_with_spin_orbit_eV": 4.02, "dimensions_of_bonding": 3, "is_polar": false, "nearest_neighbours_Å": {"Mg–I": 2.7, "Rb–I": 3.69, "Cs–I": 3.8}, "neighbours": {"Cs": "8 I at 3.80 to 4.21 Å", "Rb": "9 I at 3.69 to 4.32 Å and 1 Mg at 4.05 Å", "Mg": "4 I (1 at 2.70, 2 at 2.71 and 1 at 2.72 Å) [MgI₄ tetrahedron, angles 104 to 116°]", "I1": "1 Mg at 2.72 Å, 4 Rb (1 at 3.72, 1 at 4.14 and 2 at 4.32 Å) and 1 Cs at 3.80 Å", "I2": "1 Mg at 2.70 Å, 1 Rb at 3.69 Å and 3 Cs (1 at 3.85 and 2 at 4.21 Å)", "I3": "1 Mg at 2.71 Å, 2 Rb at 3.72 and 3.81 Å and 2 Cs at 3.92 and 3.96 Å"}, "lowest_mixture_of_other_formulas": [{"formula": "CsMgI3", "space_group": "P6_3/mmc", "share_of_atoms": 0.714, "formation_energy_eV_per_atom": -1.478, "structure_is_from": "the Materials Project"}, {"formula": "RbI", "space_group": "Fm-3m", "share_of_atoms": 0.286, "formation_energy_eV_per_atom": -1.71, "structure_is_from": "the Materials Project"}], "energy_above_that_mixture_meV_per_atom": 11}, "notes_on_the_results": {"notes": ["No moments survive from a start with parallel spins.", "The band gap is direct, at Γ."], "on_the_method": {"known_error": "On compounds with a large volume per atom in our tests, it missed measured formation enthalpies by 0.06 eV per atom and volumes by 1.7% on average. Its competing phases and elements may have used any of our builds. Put on one zero, their energies agreed within 0.13 meV per atom in nine of ten, but about one magnetic run in fifty ended in another state."}}, "run_times": {"relaxation_and_ground_state": ["The learned potential PET-MAD, first guess at the structure, which DFT may not use (14 atoms): 11 s on 4 vCPUs (Intel Xeon).", "Our DFT code, r²SCAN+rVV10 single point (14 atoms, 18 k-points, spin-polarised): 11 s on 16 vCPUs (Intel Xeon).", "Our DFT code, r²SCAN+rVV10 single point (14 atoms, 12 k-points): 19 s on 4 vCPUs (Intel Xeon).", "Our DFT code, r²SCAN+rVV10 relaxation, 3 runs (14 atoms): from 10 s (20 k-points, 2 steps) to 19 s (18 k-points, 8 steps) on 16 vCPUs (Intel Xeon), summing to 43 s.", "Our DFT code, r²SCAN+rVV10 single point with band energies (14 atoms, 20 k-points, bands at 68 k-points): 32 s on 16 vCPUs (Intel Xeon).", "Our DFT code, r²SCAN+rVV10 single point with band energies (14 atoms, 20 k-points, bands at 5 k-points): 35 s on 4 vCPUs (Intel Xeon).", "Our DFT code, r²SCAN+rVV10+SOC single point with band energies, 2 runs (14 atoms, 12 k-points): 38 s (bands at 13 k-points) and 41 s (with a search for the band edges over many further k-points) on 16 vCPUs (Intel Xeon).", "Together these used 48 vCPU-minutes."]}}